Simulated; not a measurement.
{"formula": "K4NaPu3O8", "space_group": "R-3m", "property": "magnetic ground state among collinear orders", "method": {"name": "r²SCAN", "program": "dft", "known_error": "On compounds of Ce, Yb and the actinides in our tests, it told rightly whether a magnet has a net moment or is an antiferromagnet in 29 of 41, and gave moments to 30 of 43 that have no magnetic order."}, "notes": ["The moments are spins alone, and a site's is that within a sphere whose radius is about 0.4 of its atom's shortest bond.", "A label such as O1 counts that element's sites, in the structure's order.", "The values with spin–orbit coupling rest on a further run, with no atom moved and the spins started along c. All the others leave it out. A small change in an actinide's spin doesn't show that the coupling matters little.", "The polarisation is averaged over about 0.1 eV.", "A partly filled 5f shell has several states in r²SCAN, and a calculation can end in one that is up to 0.1 eV per atom above the lowest, with another gap and another ranking of the magnetic orders.", "The moments on plutonium are the spins alone, without the orbital moment, which opposes the spin and is usually as large or larger. The real moments on plutonium, and their order, may be quite different, or they may vanish.", "r²SCAN can give a metal moments that are too large, or that the real one lacks, and can choose the wrong order."], "caution": "Some of these results are doubtful; see the notes after them.", "structure": {"cell": {"a": 7.072, "c": 18.46}, "sites": [["K", "3a", 0, 0, 0], ["K", "9e", 0.5, 0, 0], ["Na", "3b", 0, 0, 0.5], ["Pu", "9d", 0.5, 0, 0.5], ["O", "6c", 0, 0, 0.2311], ["O", "18h", 0.152, 0.848, 0.1043]], "relaxed_in": "r²SCAN", "starting_structure": "a calculated one from the Alexandria database"}, "values": {"magnetic_order": "ferromagnetic", "kind_of_order_is_decided_in_this_method": false, "net_moment_μB_per_formula_unit": 13.0, "magnetisation_T": 0.57, "site_moments_μB": {"Pu": 3.87, "O1": -0.04, "O2": -0.05}, "spin_polarisation_at_fermi_level_percent": 100, "whole_band_gap_of_the_insulating_spin_eV": 4.51, "with_spin_orbit": {"sizes_of_spin_moments_μB": {"Pu": 3.69}, "net_spin_moment_μB_per_formula_unit": 12.54}, "without_it_on_the_same_k_points": {"sizes_of_spin_moments_μB": {"Pu": 3.87}, "net_spin_moment_μB_per_formula_unit": 13.0}, "list_of_orders": [{"order": "parallel spins", "energy_meV_per_magnetic_atom": 0}, {"order": "spins opposed in none of the Pu–Pu pairs at 3.54 Å and all at 6.48 Å", "energy_meV_per_magnetic_atom": 0.1}, {"order": "spins opposed in 1/3 of the Pu–Pu pairs at 3.54 Å and 1/3 at 6.48 Å", "energy_meV_per_magnetic_atom": 9.0}, {"order": "spins opposed in 1/3 of the Pu–Pu pairs at 3.54 Å and 1/6 at 6.48 Å", "energy_meV_per_magnetic_atom": 9.1}]}, "ground_state": {"method": "r²SCAN", "program": "dft", "energy_above_hull_meV_per_atom": 7}, "notes_on_the_results": {"notes": ["By their coarse meshes of k-points, the list's energies can be several meV off.", "The magnetic order is undecided, since the lowest states are too close to rank with confidence. One of them has opposed spins and no net moment, and the values are for another.", "This is the lowest state found from eight collinear starts. The list's distances and energies, per Pu, are from rougher runs with fewer k-points, on the structure relaxed from parallel spins. With the full k-points, and relaxed only where that promised a gain, the best other state lies 0.2 meV per Pu higher. The list leaves out further states, from +14.5 up.", "The ground state's Fermi level lies less than 0.1 eV above a gap of about 0.6 eV, with 1 electron between them for every 16 atoms. It is a half-metal, with its gap in the minority spin. r²SCAN puts the filled 5f levels of plutonium too high and the empty ones too low, which can close a gap, and then makes its magnetic order and spin polarisation unreliable. Such salts are usually insulators, so the real crystal may well have a gap."]}}